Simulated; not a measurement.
{"formula": "Y2Ga5", "space_group": "C2/m", "property": "optical response and colour of a metal", "method": {"name": "r²SCAN", "program": "dft", "known_error": "In our tests on 21 metals, its reflectance near 633 nm missed the measured one by 4 percentage points in the median, but by 19 to 28 in copper, TiN and AuAl₂, and in an earlier test by 38 in VN."}, "notes": ["The spectrum is that of independent particles, without local fields or spin–orbit coupling. The free electrons' damping isn't calculated, but taken as 0.1 eV. The transitions between bands are smeared by 0.1 eV, and their lifetimes, which would smooth peaks and dips, are left out.", "A reflectance is a flat surface's at normal incidence, and the colour is that of its mirror reflection in daylight. They and ε are means over polarisations. The film is free-standing and has that mean ε, and the sunlight is AM1.5G. The sphere is far smaller than the wavelength, and a value for a range is a mean over photon energy.", "The lowest plasmon is taken as the first energy at which ε₁ rises through zero with an ε₂ under 2, or under 5 if that zero is sharp. The strongest peak of energy loss can lie far higher. Over 8 eV ε₁ often grazes zero, so the plasmon can be many eV wide, and another zero could have counted. Its energy hasn't been tested against measurement."], "structure": {"cell": {"a": 19.325, "b": 4.106, "c": 7.172, "beta": 98.94}, "sites": [["Y", "4i", 0.0525, 0, 0.2721], ["Y", "4i", 0.1657, 0, 0.8152], ["Ga", "4i", 0.2186, 0, 0.3052], ["Ga", "4i", 0.328, 0, 0.8749], ["Ga", "4i", 0.3354, 0, 0.5175], ["Ga", "4i", 0.4444, 0, 0.0582], ["Ga", "4i", 0.4453, 0, 0.3952]], "relaxed_in": "r²SCAN", "starting_structure": "a guess, made by putting other elements into another crystal's structure, and relaxing or resizing it with learned potentials"}, "values": {"unscreened_plasma_energy_of_free_electrons_eV": 3.46, "least_unscreened_plasma_energy_over_polarisations_eV": 3.05, "polarisation_of_plasmon_and_onset": "in the direction in which the crystal conducts best", "lowest_plasmon_eV": 14.28, "interband_onset_eV": null, "reflectance_percent": {"450 nm": 55, "550 nm": 52, "633 nm": 52, "650 nm": 53}, "permittivity_at_633_nm": {"ε1": 5.9, "ε2": 22}, "interband_ε2": {"0.5 eV": 31, "0.75 eV": 19, "1 eV": 20, "1.25 eV": 26, "1.5 eV": 26, "2 eV": 22, "3 eV": 21, "5 eV": 9.0}, "colour_CIELAB": {"L*": 77, "a*": 1, "b*": -3, "C*": 3}, "sunlight_absorbed_by_an_opaque_piece_percent": 45, "daylight_through_a_10_nm_film_percent": 19, "width_of_hyperbolic_range_eV": 0.0, "absorption_of_a_small_sphere_in_water_um2_per_um3": {"400 to 700 nm": 11, "700 to 1350 nm": 4.3}, "mean_interband_ε2_from_800_to_2500_nm": 23}, "ground_state": {"method": "r²SCAN", "program": "dft", "energy_above_hull_meV_per_atom": 0, "magnetic_order": "none"}, "notes_on_the_results": {"notes": ["The free electrons' plasma energy is 3.46 eV (3.7 along b, 3.6 at 13° from c and 3.0 at 22° from a). The plasmon is given for light polarised in the direction in which the crystal conducts best. That polarisation's ε₁ first rises through zero at 0.81 eV, but with an ε₂ of 18 that is too damped to count as a plasmon. The lowest zero that is sharp, or has little loss, is the plasmon at 14.28 eV.", "Up to 8 eV, the mean ε₂ of the transitions between bands has a local peak of 26 at 1.4 eV. For light polarised in the direction in which the crystal conducts best, the ε₂ of the transitions between bands is already over 1 at 0.3 eV, the lowest energy that is looked at, so no onset is given. A clear window, in which it stays under 1 just above the plasmon, is looked for only where the plasmon lies under 5 eV.", "The absorption of a small sphere of it in water has no strong, clear peak between 0.5 and 5 eV, but rises to 58 μm² per μm³ by 5 eV. The sphere's plasmon needs ε₁ near −3.5 and a small ε₂.", "From 2.72 eV to 3.12 eV, ε₁ is negative for one polarisation and positive for another, and that is the widest of several such stretches. But to count as hyperbolic it has to be larger in size than ε₂ in both, and no such range is 0.05 eV wide. Within that stretch it comes nearest at 2.88 eV, where ε is −2.3 + 21i at 5° from c and 2.3 + 19i along b."]}, "run_times": {"this_property": ["r²SCAN single point with independent-particle optics (14 atoms, 225 k-points, 189 bands, k·p interpolation between the k-points): 64 s on 16 vCPUs (AMD EPYC)."]}}